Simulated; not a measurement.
{"step": "CH3CH2OH* → CH2CH2OH* + H*", "covered_by": "(Cp)*, 4 in the cell, or 2.3 a nm²", "abbreviations": {"Cp": "cyclopentadienyl, C5H5"}, "face": "Mo(110)", "about": "Part of a network of reactions for the thermal atomic layer deposition of Mo on itself. The slab was cut from the crystal at rev-vdW-DF2's lattice (a = 3.149 Å), and is 6.7 Å thick, with its lowest 50% of atoms held. In rev-vdW-DF2's tests of this slab with Cl, CO and an adatom, a finer k-mesh than the energies' moved an energy of adsorption by up to 0.03 eV (1.5%), a wider cell (where the site was the same) by 0.02 eV (0.8%), and more held layers by 0.02 eV (0.9%), where the percentages are of those energies' mean size. ", "method": "Plane-wave PAW DFT in our DFT code. rev-vdW-DF2 made the structures and vibrations, from starts that learned potentials proposed, and r²SCAN+rVV10, optB88-vdW and RPBE are single points on those structures. optB88-vdW is close kin to rev-vdW-DF2, so their agreement shows little. RPBE has no dispersion, so it binds large fragments too weakly, to the slab and to each other. A star marks what is adsorbed. Energies are electronic, with no zero-point energy unless they say so. PET-MAD ran with D3 dispersion. The slab is Mo100, with its lowest 50 atoms held, in a cell of 1.75 nm² by 25 Å, with a dipole correction. Its k-mesh is 2×2 shifted for structures and 3×3 for energies, which are extrapolated from a Gaussian smearing of 0.2 eV. Each energy had a search for lower electronic states. rev-vdW-DF2's also tested for a magnet, and the other methods have spin only where it found one. In a bond or a structure the slab's atoms are marked (s) and the layer's (l), and z is from the slab's highest atom under the layer alone. Atoms count as bonded within 1.22 times the sum of their covalent radii plus 0.1 Å, and hollows of different stacking aren't told apart. Wavenumbers are with the slab held still, so by the reduced mass the stretch of a bond to one of its atoms is too low, by up to about half where that atom is much the lighter. The layer is held still too, so the stretch of a heavy atom's bond to one of its light atoms can be several times too low. The layer's copies are spectators, and whatever the equation names is added to them. Every structure has that same count, which stay whole on the slab but are arranged anew, and its energy is taken against the layer alone, as its own search arranged it, which needn't be the lowest way. What is added can squeeze the spectators into the rest of a small cell, which can cost more than on a wide face at this coverage. Only a metal atom that is added, bare or in a complex, may bond to spectators, and not if one of its ligands is their like. Any other bond to one counts as another species, and so as another step. Whether such a layer would form, or last at a process's temperature, isn't tested here. Each reactant and product is at its lowest found, in a cell of its own with the whole layer.", "the_layer_alone_in_rev-vdW-DF2": {"copies_by_their_bonds": {"C to 1 Mo; C to 2 Mo (×4)": 4}}, "search": "The learned potential PET-MAD began 18 scans and 40 guesses with the bonds half made, tried tops in 64 further arrangements of the spectators, and refined the lowest. DFT tried 2 of its lowest paths, and a lower one may exist. Moves between sites, of the spectators too, are taken to be faster than the step.", "known_errors": ["Against 15 barriers of small molecules on Ru, Rh, Ir and NiAl, derived from measurements (three are those of functionals that match molecular beams, one of them RPBE), the mean absolute error was 0.41 eV (46% of the mean size) in rev-vdW-DF2, 0.50 (55%) in r²SCAN+rVV10, 0.35 (39%) in optB88-vdW and 0.16 (18%) in RPBE. On average rev-vdW-DF2 put the 7 from the gas 0.56 eV (77%) too low, the 5 splittings on the surface 0.29 eV (31%) too low and the 3 recombinations 0.28 eV (22%) too high. In rev-vdW-DF2, 29 differences between them of over 0.2 eV (0.87 on average) were 58% off, and 86% had the right sign. So rev-vdW-DF2 missed our pass mark (0.2 eV and 25%, with differences under 50% off and 85% right in sign). RPBE met it. Trends between faces are barely tested. No measured case had a halogen, a precursor or a large ligand, or was on Mo or a silicide.", "That check is of clean faces. Among spectators only two values were checked, water's binding among O on Ru and CO's barrier to burning among O on Rh (with 0.44 of a layer, against the measured 0.5), and the mean absolute error was 0.18 eV (20% of the mean size) in rev-vdW-DF2, 0.33 (37%) in r²SCAN+rVV10, 0.18 (21%) in optB88-vdW and 0.27 (30%) in RPBE. These are too few for a pass.", "A lower arrangement may exist. A fragment that is no step's reactant has seldom had such a start.", "Of 161 random states and tops on covered faces, a search twice as long from another seed found one lower by over 0.1 eV for 29 (18%), by 1.12 eV at most, and only a higher one for 25. It found one for 1 of the 2 that had none.", "In 14 random cases with no spin in the narrower cells, VASP's r²SCAN+rVV10 gave the saddles' heights over their two ends within 0.008 eV of this program's on average (1.0% of their mean size), and 0.04 eV at worst."], "outcome": "The top is a saddle that was converged on DFT's forces, with a negative curvature along its mode. DFT relaxations from its two sides gave the structures before and after it. Those could stop at 0.05 eV/Å, so either may be a shelf and no true minimum.", "top_above_the_reactants_eV": {"covered": {"rev-vdW-DF2": 0.81, "r²SCAN+rVV10": 0.86, "optB88-vdW": 0.9, "RPBE": 1.03, "range": "0.22 eV, 24% of their mean size (0.09 eV without RPBE)"}, "clean": {"rev-vdW-DF2": 0.63, "r²SCAN+rVV10": 0.64, "optB88-vdW": 0.71, "RPBE": 0.92}}, "top_above_the_free_molecule_eV": {"covered": {"rev-vdW-DF2": 0.04, "r²SCAN+rVV10": -0.04, "optB88-vdW": 0.02, "RPBE": 1.39, "range": "1.43 eV, 384% of their mean size (0.08 eV without RPBE)", "signs": "differ"}, "clean": {"rev-vdW-DF2": -0.29, "r²SCAN+rVV10": -0.44, "optB88-vdW": -0.25, "RPBE": 0.78}}, "top_above_the_products_eV": {"covered": {"rev-vdW-DF2": 1.17, "r²SCAN+rVV10": 1.36, "optB88-vdW": 1.13, "RPBE": 0.98, "range": "0.38 eV, 33% of their mean size (0.23 eV without RPBE)"}, "clean": {"rev-vdW-DF2": 1.19, "r²SCAN+rVV10": 1.3, "optB88-vdW": 1.19, "RPBE": 1.1}}, "reaction_energy_eV": {"covered": {"rev-vdW-DF2": -0.36, "r²SCAN+rVV10": -0.5, "optB88-vdW": -0.23, "RPBE": 0.05, "range": "0.55 eV, 193% of their mean size (0.27 eV without RPBE)", "signs": "differ, but only by RPBE's"}, "clean": {"rev-vdW-DF2": -0.55, "r²SCAN+rVV10": -0.67, "optB88-vdW": -0.47, "RPBE": -0.18}}, "rise_of_the_top_from_the_clean_face_eV": {"rev-vdW-DF2": 0.33, "r²SCAN+rVV10": 0.4, "optB88-vdW": 0.27, "RPBE": 0.61, "range": "0.34 eV, 84% of their mean size (0.13 eV without RPBE)", "signs": "agree"}, "rates": {"about": "By transition-state theory, at kT/h over the highest in free energy of the top and the two sides, with no tunnelling, diffusion or count of equivalent paths. Where two fragments meet, a constant is per site, and is to be multiplied by both coverages. The adsorbate's atoms vibrate harmonically on a rigid slab, with imaginary modes and those under 50 cm⁻¹ raised to that, which understates the entropy of what is loosely bound. They leave out the layer's own vibrations and the entropy of its arrangements.", "°C": [200, 300, 400], "forward": {"rev-vdW-DF2_zero_point_change_to_the_top_eV": -0.16, "rev-vdW-DF2_prefactor_over_the_top_at_300_°C_per_s": "1.3e+12", "log10_rate_constant_per_s": {"rev-vdW-DF2": [5.1, 6.4, 7.3], "r²SCAN+rVV10": [4.7, 6.0, 6.9], "optB88-vdW": [4.2, 5.6, 6.6], "RPBE": [2.8, 4.5, 5.6], "range": [2.3, 1.9, 1.7], "range_without_RPBE": [0.9, 0.8, 0.7]}}, "backward": {"rev-vdW-DF2_zero_point_change_to_the_top_eV": -0.01, "rev-vdW-DF2_prefactor_over_the_top_at_300_°C_per_s": "1.7e+13", "log10_rate_constant_per_s": {"rev-vdW-DF2": [0.8, 3.0, 4.6], "r²SCAN+rVV10": [-1.2, 1.4, 3.2], "optB88-vdW": [1.2, 3.4, 4.9], "RPBE": [2.8, 4.7, 6.0], "range": [4.0, 3.3, 2.8], "range_without_RPBE": [2.4, 2.0, 1.7]}}, "from_the_gas": {"about": "Of an ideal gas that is trapped at every collision, and then either leaves or takes this step, on 15 sites a nm². It assumes a free way to where the path begins, which may be a ready hole in the layer, so the real chance may be orders of magnitude lower.", "collisions_per_site_and_s_at_10_Pa": [12000.0, 11000.0, 10000.0], "log10_chance_per_collision_if_the_way_in_is_free": {"rev-vdW-DF2": [-3.9, -4.0, -4.0], "r²SCAN+rVV10": [-3.1, -3.3, -3.4], "optB88-vdW": [-3.8, -3.9, -3.9], "RPBE": [-18.3, -15.9, -14.1], "range": [15.2, 12.6, 10.7], "range_without_RPBE": [0.8, 0.7, 0.6]}}}, "in_rev-vdW-DF2": {"apart": {"CH3CH2OH*": "O to 1 Mo", "CH2CH2OH*": "C to 2 Mo; H to 1 Mo; O to 1 Mo", "H*": "H to 3 Mo"}, "along_the_path": {"before": {"eV_against_the_top_on_the_structures_mesh": -0.63, "parting_C1–H4_Å": 1.11, "bonded": "O to 1 Mo"}, "top": {"eV_against_the_top_on_the_structures_mesh": 0.0, "parting_C1–H4_Å": 1.47, "bonded": "C to 1 Mo; H to 1 Mo; O to 1 Mo"}, "after": {"eV_against_the_top_on_the_structures_mesh": -1.12, "parting_C1–H4_Å": 2.91, "bonded": "C to 2 Mo; H to 1 Mo; H to 3 Mo; O to 1 Mo"}}, "at_the_top": {"bonds_to_the_slab_Å": {"C1–Mo(s)": [2.43], "H4–Mo(s)": [1.84], "O8–Mo(s)": [2.33]}, "own_bonds_Å": {"C1–H2": 1.1, "C1–H3": 1.1, "C1–C5": 1.51, "C5–H6": 1.1, "C5–H7": 1.11, "C5–O8": 1.45, "O8–H9": 0.99}, "bader_charge_e": -0.45, "bader_charges_e": {"C1": -0.22, "H2": 0.01, "H3": 0.01, "H4": -0.14, "C5": 0.45, "H6": 0.01, "H7": 0.01, "O8": -1.09, "H9": 0.53}, "work_function_eV": {"the_layer_alone": 3.47, "with_it": 3.43}, "wavenumbers_cm-1": "1067i 108 127 143 190 249 289 405 487 619 691 853 904 1009 1027 1097 1196 1280 1337 1370 1430 1606 2890 2905 2933 2961 3317", "to_the_nearest_spectators_Å": ["H3–H(l) 2.10", "H2–H(l) 2.18", "O8–H(l) 2.31"], "structure_Å": "C1 0.00 0.00 2.41; H2 -0.80 0.43 3.04; H3 -0.14 -1.10 2.41; H4 -0.16 1.05 1.39; C5 1.35 0.37 2.97; H6 1.44 0.12 4.04; H7 1.56 1.44 2.84; O8 2.43 -0.31 2.27; H9 2.21 -1.27 2.21; Mo(s) -0.18 -0.15 -0.01; Mo(s) 2.58 -0.19 -0.06; H(l) -1.99 -2.03 2.72; H(l) -2.39 1.83 2.55; H(l) 3.84 1.48 2.65"}}, "notes": ["Some of the clean face's values are from a cell of another width.", "In RPBE the reactant lies above the free molecule at this structure, so barriers and rates from that state mean little there."], "doubts": ["The barrier to getting through the layer from the gas has no estimate here, and may be what limits this step."], "run_times": ["a search for a fragment's layers with the learned potential PET-MAD (190 atoms): 2,971 s on 16 vCPUs (AMD EPYC).", "anneals by molecular dynamics, and relaxations with a learned potential, and not DFT (140 atoms): 164 s on one shared H100.", "relaxations with a learned potential, and not DFT (140 atoms): 1 s on one shared H100.", "rev-vdW-DF2 relaxation of a slab in our DFT code, 4 runs (140 atoms): 162 to 389 s each on 16 vCPUs (AMD EPYC).", "rev-vdW-DF2 single point on a slab in our DFT code, with a search for lower electronic states, 3 runs (140 to 149 atoms): 88 to 1,962 s each on 16 vCPUs (AMD EPYC, Intel Xeon).", "a search for a fragment's poses with the learned potential PET-MAD (109 atoms): 485 s on 16 vCPUs (AMD EPYC).", "a search for a step's saddles with the learned potential PET-MAD, 2 runs (109 to 149 atoms): 1,226 to 2,090 s each on 16 vCPUs (AMD EPYC, Intel Xeon).", "a search for a fragment's poses among spectators with the learned potential PET-MAD (149 atoms): 546 s on 16 vCPUs (AMD EPYC).", "rev-vdW-DF2 search for a saddle and its ends in our DFT code, with the learned potential PET-MAD choosing the steps (149 atoms): 2,377 s on 16 vCPUs (Intel Xeon).", "r²SCAN+rVV10 single point on a slab in our DFT code, with a search for lower electronic states, 2 runs (140 to 149 atoms): 330 to 355 s each on 16 vCPUs (AMD EPYC).", "optB88-vdW single point on a slab in our DFT code, with a search for lower electronic states, 2 runs (140 to 149 atoms): 108 to 389 s each on 16 vCPUs (AMD EPYC, Intel Xeon).", "RPBE single point on a slab in our DFT code, with a search for lower electronic states, 2 runs (140 to 149 atoms): 78 to 108 s each on 16 vCPUs (AMD EPYC, Intel Xeon).", "rev-vdW-DF2 force constants of an adsorbate by finite differences in our DFT code, 2 runs (149 atoms): 1,270 to 3,441 s each on 16 vCPUs (AMD EPYC, Intel Xeon)."]}